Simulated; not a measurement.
{"formula": "CuFeI4", "space_group": "I-4", "property": "Bader charges", "method": {"name": "r²SCAN+U+rVV10 (U = 2.5 eV on Fe), with Bader's analysis of the density", "program": "our DFT code", "known_error": "In our tests on over 100 crystals, our DFT code's and VASP's mean charges of an element differed by 0.01 e in the median, and by about 0.3 e at most, in perchlorates, where our DFT code's match a calculation with all the electrons."}, "notes": ["A Bader charge is not an oxidation state: in a salt it's usually smaller, and in an alloy it also counts how the atoms share the space.", "Our own script averages the atoms' charges, and gives any maximum of the density on a bond between two like atoms of a non-metal or metalloid to those atoms.", "The values leave out spin–orbit coupling.", "The remaining notes are on the crystal's structure and ground state.", "Another structure of this formula, one from our own calculations in space group I222, lies 14 meV per atom below the crystal.", "r²SCAN binds monovalent Cu in halides too weakly against divalent Cu and the metal, by 0.3 to 0.5 eV for each Cu atom in our tests against measurement. So it makes the real CuCl, CuBr and CuI unstable, and halides with less Cu too stable.", "In our tests on five chlorides and bromides, the gap in r²SCAN with a U was up to 1.5 eV too narrow.", "With spin–orbit coupling a gap in r²SCAN+U+rVV10 is usually too narrow, so it needn't be nearer the real one than the gap without.", "r²SCAN+U+rVV10 can choose the wrong magnetic order, or give one to a crystal that really has none."], "values": {"mean_charges_e": {"Cu": 0.42, "Fe": 1.11, "I": -0.38}, "mean_basin_volumes_Å3": {"Cu": 16.2, "Fe": 14.4, "I": 44.8}}, "structure": {"cell": {"a": 6.058, "c": 11.436}, "sites": [["Cu", "2a", 0, 0, 0], ["Fe", "2c", 0, 0.5, 0.25], ["I", "8g", 0.2515, 0.2529, 0.1242]], "relaxed_in": "r²SCAN+U+rVV10 (U = 2.5 eV on Fe)", "starting_structure": "a calculated one, made by putting other elements into a structure from the Materials Project or the Crystallography Open Database and relaxing it with the learned potential PET-OMat"}, "ground_state": {"method": "r²SCAN+U+rVV10", "program": "our DFT code", "energy_above_hull_meV_per_atom": 56, "magnetic_order": "antiferromagnetic"}, "run_times": {"this_property": ["Our DFT code, r²SCAN+U+rVV10 single point with Bader charges (12 atoms, 100 k-points, spin-polarised): 40 s on 16 vCPUs (AMD EPYC)."]}}